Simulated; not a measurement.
{"material": "amorphous Y₀.₇Ca₀.₃O₁.₃₅ on GaN", "family": "amorphous insulators on GaN and silicon carbide", "design": {"channel": "GaN", "host": "Y", "guest": "Ca", "share": 0.3, "nitrogen": 0}, "what": "one cell of amorphous Y₀.₇Ca₀.₃O₁.₃₅", "formula": "Ca13Y30O58", "method": "Quenched from the melt with the learned potential PET-MAD, which also gave the vibrations, and relaxed with its cell in r²SCAN (our DFT code). The gap with vibrations is from one snapshot, so its difference from the gap at rest is noisy. A gap is at Γ. It passes over one filled level for every 20 anions, and up to as many empty ones that are spread over fewer than ten atoms. The optical permittivity is from r²SCAN in VASP.", "check_against_measurements": {"summary": "Barriers for holes were compared with 18 photoemission values from three groups, mostly of simple oxides on GaN. A change of insulator within one group's values was 0.63 eV off, against 1.03 eV for predicting no change, but among the metal oxides alone it was hardly better than predicting no change. Barriers for electrons failed the same check (1.6 eV off, no better than no change), and oxynitrides, the interface's own dipole and the other properties are unchecked.", "properties": {"barrier for holes": {"bar": "missed, with an error in a change of 0.63 eV, where 0.5 was allowed and predicting no change gives 1.03", "least_change_taken_as_resolved": "0.65 eV"}}, "failed": {"barrier for electrons": "an error in a change of 1.63 eV, against a bar of 0.50 and 1.60 for predicting no change"}}, "known_limit": "Against 12 measured cases on GaN and SiC, ten of this method's conduction edges were within about 0.8 eV, as often high as low. MgO's was about 3 eV too low, and that of an oxide of Al and Ti 1.5 eV too high. So a change in the barrier for electrons between insulators was no better than predicting none.", "caveats": ["By our own rule, a cell is partly crystallised if its cations' strongest Bragg peak is over half a perfect crystal's. Glassy ones have 0.15 to 0.4 of it, and some lie between.", "The hybrid's gaps of these glasses can miss those of real films by about 2 eV either way. Silica's is 9.9 eV against a measured 8.9 (Afanas'ev and Stesmans, 2000), and MgO's barriers on GaN are 2.3 eV for holes and 0.1 for electrons, against a measured 1.2 and 2.8 (Supardan and colleagues, 2019)."], "quench_ps": 14.1, "partly_crystallised": false, "density_g_cm3": 4.251, "optical_permittivity_zz": 3.57, "gap_ev": {"r2scan": 3.717, "hse06": 4.696, "dielectric_dependent_pbe0": 5.689, "dielectric_dependent_pbe0_with_vibrations": 5.518}, "cations": {"Ca": {"anions_around": 5.462, "median_bond_angstrom": 2.361}, "Y": {"anions_around": 5.767, "median_bond_angstrom": 2.263}}, "largest_force_left_ev_angstrom": 0.057, "structure_from_learned_potential": {"lattice_angstrom": [[11.73, 0.0, 0.0], [0.0, 11.73, 0.0], [0.0, 0.0, 11.73]], "sites_fractional": [["O", 0.4321, 0.3513, 0.1733], ["O", 0.696, 0.2486, 0.8982], ["O", 0.6737, 0.9386, 0.0832], ["O", 0.2955, 0.2402, 0.6631], ["Y", 0.2685, 0.6169, 0.8352], ["O", 0.408, 0.8639, 0.187], ["O", 0.0154, 0.2342, 0.763], ["O", 0.7675, 0.9821, 0.6063], ["O", 0.1961, 0.4806, 0.2653], ["Ca", 0.286, 0.9407, 0.324], ["Ca", 0.8702, 0.8959, 0.7855], ["O", 0.5874, 0.7763, 0.6212], ["O", 0.8464, 0.7262, 0.6813], ["Ca", 0.5015, 0.918, 0.5], ["O", 0.1543, 0.7905, 0.2556], ["O", 0.1832, 0.316, 0.0438], ["Ca", 0.1489, 0.8963, 0.842], ["O", 0.94, 0.0861, 0.0343], ["Y", 0.7614, 0.1073, 0.0068], ["O", 0.7474, 0.0099, 0.8561], ["Y", 0.4427, 0.1991, 0.5291], ["Y", 0.0269, 0.4296, 0.147], ["Y", 0.4148, 0.4365, 0.3422], ["Y", 0.1424, 0.2218, 0.3614], ["O", 0.4279, 0.113, 0.0821], ["Ca", 0.6601, 0.4056, 0.499], ["Y", 0.2707, 0.3299, 0.855], ["Y", 0.2428, 0.1162, 0.0671], ["O", 0.4482, 0.269, 0.8434], ["O", 0.5008, 0.981, 0.8651], ["Y", 0.7395, 0.968, 0.264], ["O", 0.1073, 0.7096, 0.7938], ["O", 0.6111, 0.2547, 0.6254], ["Y", 0.4715, 0.635, 0.5579], ["Ca", 0.0182, 0.2347, 0.9533], ["O", 0.797, 0.4414, 0.7558], ["Ca", 0.7399, 0.5577, 0.2729], ["Y", 0.9857, 0.4054, 0.7282], ["Y", 0.9644, 0.7358, 0.319], ["Y", 0.5135, 0.7302, 0.2802], ["O", 0.8756, 0.3252, 0.086], ["Y", 0.2276, 0.4028, 0.5731], ["O", 0.3763, 0.6193, 0.1951], ["O", 0.9372, 0.5759, 0.2096], ["Y", 0.4966, 0.9414, 0.0426], ["Y", 0.3828, 0.0926, 0.7857], ["Ca", 0.0131, 0.9326, 0.107], ["Y", 0.7988, 0.4229, 0.9494], ["O", 0.9916, 0.4476, 0.9189], ["O", 0.8542, 0.0793, 0.3518], ["O", 0.8629, 0.8438, 0.1976], ["O", 0.5892, 0.5209, 0.657], ["O", 0.3285, 0.532, 0.4862], ["O", 0.3812, 0.7566, 0.9427], ["O", 0.624, 0.74, 0.8864], ["O", 0.3617, 0.4808, 0.9331], ["O", 0.9325, 0.8539, 0.4662], ["O", 0.0768, 0.647, 0.4533], ["O", 0.2669, 0.972, 0.7167], ["O", 0.4347, 0.0671, 0.3898], ["Y", 0.1351, 0.1108, 0.6815], ["Ca", 0.9575, 0.4794, 0.4123], ["O", 0.6383, 0.6788, 0.1458], ["O", 0.2162, 0.1455, 0.8791], ["Y", 0.4862, 0.8136, 0.7842], ["O", 0.667, 0.1482, 0.1869], ["Y", 0.2325, 0.6447, 0.3605], ["Y", 0.266, 0.7676, 0.0977], ["Y", 0.4981, 0.1806, 0.253], ["O", 0.8173, 0.6145, 0.9387], ["O", 0.5527, 0.5654, 0.3861], ["Y", 0.7633, 0.7734, 0.0378], ["O", 0.1977, 0.9335, 0.0301], ["O", 0.4966, 0.0504, 0.6376], ["O", 0.0501, 0.3907, 0.5526], ["O", 0.3842, 0.7719, 0.4233], ["O", 0.3745, 0.6859, 0.7062], ["O", 0.3009, 0.2988, 0.4287], ["O", 0.5303, 0.302, 0.3966], ["Ca", 0.8302, 0.2509, 0.265], ["Y", 0.2903, 0.469, 0.105], ["O", 0.0926, 0.1151, 0.5015], ["O", 0.0228, 0.9576, 0.6932], ["Y", 0.7575, 0.7896, 0.5215], ["O", 0.1718, 0.6145, 0.0244], ["Y", 0.7205, 0.6236, 0.768], ["O", 0.1893, 0.4599, 0.7495], ["Y", 0.9253, 0.0267, 0.5119], ["Ca", 0.5195, 0.6134, 0.0025], ["Y", 0.6644, 0.0878, 0.7151], ["Ca", 0.0352, 0.7578, 0.6102], ["O", 0.7865, 0.4016, 0.3685], ["O", 0.9435, 0.8203, 0.9615], ["O", 0.1948, 0.0922, 0.2424], ["O", 0.6146, 0.464, 0.938], ["Ca", 0.5296, 0.2989, 0.0108], ["O", 0.0096, 0.3229, 0.2922], ["O", 0.8206, 0.6527, 0.4139], ["Y", 0.5985, 0.3687, 0.7703], ["Y", 0.0047, 0.6445, 0.9354], ["O", 0.6376, 0.8575, 0.3749]]}, "structure_after_r2scan": {"lattice_angstrom": [[11.642, -0.181, -0.114], [-0.181, 11.692, 0.003], [-0.114, 0.003, 11.814]], "sites_fractional": [["O", 0.428, 0.3479, 0.1733], ["O", 0.6849, 0.2652, 0.9209], ["O", 0.6796, 0.9401, 0.0746], ["O", 0.2926, 0.2338, 0.6614], ["Y", 0.2677, 0.615, 0.8327], ["O", 0.4179, 0.8647, 0.1844], ["O", 0.0539, 0.2535, 0.7809], ["O", 0.757, 0.9736, 0.5996], ["O", 0.2038, 0.4853, 0.2618], ["Ca", 0.2918, 0.936, 0.3128], ["Ca", 0.8617, 0.896, 0.7886], ["O", 0.5852, 0.7744, 0.6161], ["O", 0.8429, 0.7232, 0.6833], ["Ca", 0.5104, 0.9148, 0.4896], ["O", 0.1586, 0.7861, 0.2543], ["O", 0.1825, 0.3108, 0.0423], ["Ca", 0.1449, 0.896, 0.8509], ["O", 0.933, 0.093, 0.0574], ["Y", 0.7567, 0.1135, 0.0079], ["O", 0.7772, 0.0486, 0.8418], ["Y", 0.4314, 0.1896, 0.5245], ["Y", 0.0279, 0.4369, 0.1537], ["Y", 0.4017, 0.4276, 0.3424], ["Y", 0.1273, 0.2028, 0.3566], ["O", 0.4336, 0.1113, 0.0782], ["Ca", 0.6544, 0.4006, 0.4961], ["Y", 0.259, 0.3243, 0.8501], ["Y", 0.2475, 0.1179, 0.0671], ["O", 0.4424, 0.2735, 0.8392], ["O", 0.5245, 0.9926, 0.8558], ["Y", 0.7484, 0.9681, 0.2603], ["O", 0.1062, 0.7069, 0.7942], ["O", 0.6076, 0.2461, 0.6253], ["Y", 0.4699, 0.6283, 0.557], ["Ca", 0.0094, 0.2407, 0.9656], ["O", 0.7984, 0.438, 0.7636], ["Ca", 0.7369, 0.5538, 0.2731], ["Y", 0.9895, 0.4147, 0.7377], ["Y", 0.9658, 0.7362, 0.3224], ["Y", 0.517, 0.7256, 0.2761], ["O", 0.8749, 0.3304, 0.0909], ["Y", 0.2152, 0.3909, 0.5703], ["O", 0.3849, 0.6223, 0.1762], ["O", 0.9353, 0.5769, 0.2142], ["Y", 0.4983, 0.9393, 0.0331], ["Y", 0.3872, 0.0939, 0.7862], ["Ca", 0.021, 0.9413, 0.1168], ["Y", 0.7956, 0.4302, 0.9557], ["O", 0.9904, 0.4543, 0.9284], ["O", 0.8695, 0.0784, 0.3516], ["O", 0.8695, 0.8434, 0.1977], ["O", 0.5906, 0.5146, 0.6508], ["O", 0.322, 0.5225, 0.4878], ["O", 0.3881, 0.773, 0.9411], ["O", 0.6296, 0.7519, 0.8803], ["O", 0.3603, 0.4795, 0.9317], ["O", 0.9319, 0.8515, 0.469], ["O", 0.0779, 0.6498, 0.4553], ["O", 0.2637, 0.9688, 0.7256], ["O", 0.4337, 0.063, 0.383], ["Y", 0.1352, 0.1069, 0.6909], ["Ca", 0.9499, 0.4793, 0.4175], ["O", 0.6429, 0.6766, 0.1443], ["O", 0.2254, 0.1341, 0.8828], ["Y", 0.4883, 0.8204, 0.775], ["O", 0.6721, 0.1406, 0.1974], ["Y", 0.2317, 0.6443, 0.3647], ["Y", 0.2708, 0.7663, 0.097], ["Y", 0.503, 0.1786, 0.2504], ["O", 0.8185, 0.6212, 0.9412], ["O", 0.5467, 0.5609, 0.3845], ["Y", 0.7693, 0.7747, 0.0411], ["O", 0.2023, 0.9325, 0.0345], ["O", 0.4854, 0.0387, 0.6303], ["O", 0.0344, 0.3989, 0.5628], ["O", 0.3878, 0.7654, 0.4184], ["O", 0.3816, 0.6794, 0.7093], ["O", 0.285, 0.2875, 0.4253], ["O", 0.5194, 0.2976, 0.3984], ["Ca", 0.8334, 0.2492, 0.265], ["Y", 0.2909, 0.4698, 0.0996], ["O", 0.0862, 0.121, 0.5133], ["O", 0.0152, 0.956, 0.6963], ["Y", 0.7565, 0.7816, 0.5208], ["O", 0.1754, 0.6152, 0.0212], ["Y", 0.7143, 0.6198, 0.773], ["O", 0.1915, 0.4624, 0.7439], ["Y", 0.9215, 0.0233, 0.5174], ["Ca", 0.5187, 0.6231, 0.9974], ["Y", 0.6589, 0.0804, 0.7068], ["Ca", 0.0312, 0.7558, 0.6149], ["O", 0.7793, 0.3962, 0.3657], ["O", 0.9506, 0.829, 0.9604], ["O", 0.1834, 0.0786, 0.2365], ["O", 0.6134, 0.4844, 0.9184], ["Ca", 0.5178, 0.3159, 0.0051], ["O", 0.0122, 0.3285, 0.2983], ["O", 0.8209, 0.6468, 0.4147], ["Y", 0.6002, 0.3647, 0.7681], ["Y", 0.0059, 0.6507, 0.9382], ["O", 0.6455, 0.8539, 0.369]]}, "run_times": ["r²SCAN and HSE06 on the channel's crystal in our DFT code (4 atoms): 11 s on 16 vCPUs (Intel Xeon).", "melt, quench and vibrations of the glass with PET-MAD, 6 runs (101 atoms): 851 to 2,012 s each on 4 vCPUs (AMD EPYC, Intel Xeon).", "r²SCAN relaxation of the glass in our DFT code, 6 runs (101 atoms): 153 to 250 s each on 16 vCPUs (AMD EPYC, Intel Xeon).", "levels of the glass in our DFT code, once with HSE06 and twice with dielectric-dependent PBE0, 6 runs (101 atoms): 224 to 438 s each on 16 vCPUs (AMD EPYC, Intel Xeon).", "melt and quench of the insulator on the channel with PET-MAD, 10 runs (285 atoms): 1,092 to 7,835 s each on 16 vCPUs (AMD EPYC, Intel Xeon).", "r²SCAN relaxation of the stack in our DFT code, 10 runs (375 atoms): 367 to 908 s each on 16 vCPUs (AMD EPYC, Intel Xeon)."]}